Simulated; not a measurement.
{"formula": "Ba5Au", "space_group": "Cm", "property": "orbital make-up of the electronic states", "method": {"name": "r²SCAN, with Löwdin's projections of the states", "program": "our DFT code", "known_error": "In our tests on 61 crystals, our DFT code and VASP agreed within 0.05 eV on a centre and 1 point on a share nine times in ten, but another choice of orbitals often changes a share by 10 to 60% of itself, and typically moves a centre by 0.1 eV, or by 0.3 for an early metal's d and 0.7 for a metal's p."}, "notes": ["Our DFT code projects the states on free atoms' orbitals, made orthogonal by Löwdin's method, and our own script averages over energy, so counts and shares are approximate.", "A shell's centre is the mean energy of the middle 80% of its filled states, over all its element's atoms, and its marks are the means around their 10% and 90% points. Its count includes its share of the bonds, so a formally empty shell has one too.", "Energies are from the Fermi level, and states are counted down to −12 eV, or −17 for Ba 5p. A shell may have gaps between its marks, so its centre is a mean and needn't be a level. Weight in a distant band can pull a mark far out, and the centre too.", "Densities of states are of both spins, and are converged to about 5%, except beside narrow peaks and in dips. Those at the Fermi level are averaged over about 0.1 eV, so beside a steep edge they take in its tail.", "The rest of the states lies in shells that aren't named, such as most elements' outer s, or in no orbital, as between the atoms. Most metals' empty p shells aren't projected on, so their neighbours' counts and shares take in part of that weight.", "The empty d shell of Ba is projected on for the shares, and not for the counts.", "The d shell of Ba is wide enough to take in part of the neighbours' states, so its weight at the Fermi level can be too high.", "These states are calculated without spin–orbit coupling, which would split Au 5d and Ba 5p.", "The remaining notes are on the crystal's structure and ground state.", "r²SCAN can give a metal moments that are too large, or that the real one lacks, and can choose the wrong order."], "caution": "The crystal's structure or ground state is in some doubt; see the notes after the results.", "structure": {"cell": {"a": 15.014, "b": 4.275, "c": 11.261, "beta": 106.94}, "sites": [["Ba", "2a", 0, 0, 0], ["Ba", "2a", 0.095, 0, 0.4112], ["Ba", "2a", 0.3005, 0, 0.2062], ["Ba", "2a", 0.3942, 0, 0.6087], ["Ba", "2a", 0.7003, 0, 0.8001], ["Au", "2a", 0.7632, 0, 0.4122]], "relaxed_in": "r²SCAN", "starting_structure": "a calculated one from the Alexandria database"}, "values": {"filled_shells": {"Ba 5p": {"electrons_per_atom": 6.0, "centre_eV": -14.66, "lower_mark_eV": -14.9, "upper_mark_eV": -14.4}, "Au 5d": {"electrons_per_atom": 9.8, "centre_eV": -4.63, "lower_mark_eV": -4.8, "upper_mark_eV": -4.5}}, "states_at_the_fermi_level_per_eV_per_atom": 0.51, "mean_states_per_eV_per_atom_in_ranges_from_the_fermi_level": {"−1.5 to 0 eV": 0.89, "−0.3 to 0 eV": 0.98, "0 to 0.3 eV": 0.64, "0 to 1.5 eV": 1.54}, "shares_at_the_fermi_level_percent": {"Ba 5d": 79, "the rest": 21}, "states_at_the_fermi_level_per_eV_per_atom_of_its_element": {"Ba 5d": 0.48, "Au 5d": 0.012}}, "ground_state": {"method": "r²SCAN", "program": "our DFT code", "energy_above_hull_meV_per_atom": 29, "magnetic_order": "ferromagnetic"}, "notes_on_the_results": {"notes": ["Within 1.5 eV of the Fermi level the density of states, per eV and atom and averaged over about 0.1 eV, is highest (1.98) at +0.90 eV. Within 1.5 eV of the Fermi level it is lowest (0.28) at the lower end of that range.", "The remaining notes are on the crystal's structure and ground state.", "The crystal's relaxation moved far from the starting structure."]}, "run_times": {"this_property": ["Our DFT code, r²SCAN single point with density of states, 2 runs (6 atoms, 324 k-points, 1,536-point k-mesh for the density of states, spin-polarised): 11 min each on 16 vCPUs (AMD EPYC).", "Of these, the runs added for the analysis of the shells (methods run: r²SCAN) used 3.0 vCPU-hours.", "Of these, the runs added for the analysis of the Fermi level (methods run: r²SCAN) used 3.0 vCPU-hours.", "A calculation may also rest on runs that weren't added for it."]}}